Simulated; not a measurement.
{"formula": "Na2Cu2Se3", "space_group": "C2/m", "property": "optical response and colour of a metal", "method": {"name": "r²SCAN", "program": "dft", "known_error": "In our tests on 21 metals, its reflectance near 633 nm missed the measured one by 4 percentage points in the median, but by 19 to 28 in copper, TiN and AuAl₂, and in an earlier test by 38 in VN."}, "notes": ["The spectrum is that of independent particles, without local fields or spin–orbit coupling. The free electrons' damping isn't calculated, but taken as 0.1 eV. The transitions between bands are smeared by 0.1 eV, and their lifetimes, which would smooth peaks and dips, are left out.", "A reflectance is a flat surface's at normal incidence, and the colour is that of its mirror reflection in daylight. They and ε are means over polarisations. The film is free-standing and has that mean ε, and the sunlight is AM1.5G. The sphere is far smaller than the wavelength, and a value for a range is a mean over photon energy. The dip is the lowest clear local minimum from 390 to 750 nm, and its place is only rough.", "r²SCAN puts the filled d bands of Cu too high, so any transitions from them begin too low, in a true metal by some tenths of an eV.", "The lowest plasmon is taken as the first energy at which ε₁ rises through zero with an ε₂ under 2, or under 5 if that zero is sharp. The strongest peak of energy loss can lie far higher. Over 8 eV ε₁ often grazes zero, so the plasmon can be many eV wide, and another zero could have counted. Its energy hasn't been tested against measurement."], "structure": {"cell": {"a": 15.761, "b": 3.957, "c": 11.275, "beta": 124.85}, "sites": [["Na", "4i", 0.1146, 0, 0.4631], ["Na", "4i", 0.2323, 0, 0.836], ["Cu", "4i", 0.0823, 0, 0.154], ["Cu", "4i", 0.4747, 0, 0.1873], ["Se", "4i", 0.1082, 0, 0.9575], ["Se", "4i", 0.3393, 0, 0.6979], ["Se", "4i", 0.4346, 0, 0.368]], "relaxed_in": "r²SCAN", "starting_structure": "a calculated one from the Alexandria database"}, "values": {"unscreened_plasma_energy_of_free_electrons_eV": 2.02, "least_unscreened_plasma_energy_over_polarisations_eV": 1.26, "polarisation_of_plasmon_and_onset": "in the direction in which the crystal conducts best", "lowest_plasmon_eV": 15.88, "interband_onset_eV": null, "reflectance_percent": {"450 nm": 12, "550 nm": 14, "633 nm": 23, "650 nm": 26}, "permittivity_at_633_nm": {"ε1": 1.3, "ε2": 2.7}, "dip_in_reflectance": {"wavelength_nm": 440, "reflectance_percent": 12}, "interband_ε2": {"0.5 eV": 15, "0.75 eV": 6.7, "1 eV": 4.7, "1.25 eV": 5.4, "1.5 eV": 6.1, "2 eV": 2.6, "3 eV": 1.6, "5 eV": 5.0}, "colour_CIELAB": {"L*": 47, "a*": 7, "b*": 7, "C*": 10}, "sunlight_absorbed_by_an_opaque_piece_percent": 72, "daylight_through_a_10_nm_film_percent": 77, "width_of_hyperbolic_range_eV": 0.19, "absorption_of_a_small_sphere_in_water_um2_per_um3": {"400 to 700 nm": 14, "700 to 1350 nm": 13}, "mean_interband_ε2_from_800_to_2500_nm": 6.6}, "ground_state": {"method": "r²SCAN", "program": "dft", "energy_above_hull_meV_per_atom": 21, "magnetic_order": "none"}, "notes_on_the_results": {"notes": ["The free electrons' plasma energy is 2.02 eV (2.8 along b, 1.6 at 5° from c and 1.3 nearly perpendicular to the bc plane). The plasmon is given for light polarised in the direction in which the crystal conducts best. That polarisation's ε₁ first rises through zero at 1.47 eV, but with an ε₂ of 4.7 that is too damped to count as a plasmon. With such a loss a zero counts only if its width is under a fifth of its energy, and this one's width is more than that energy. The lowest zero that is sharp, or has little loss, is the plasmon at 15.88 eV.", "Up to 8 eV, the mean ε₂ of the transitions between bands has local peaks of 6.3 at 1.4 eV, 2.1 at 3.3 eV and 8.5 at 5.7 eV. For light polarised in the direction in which the crystal conducts best, the ε₂ of the transitions between bands is already over 1 at 0.3 eV, the lowest energy that is looked at, so no onset is given. But it falls under 1 higher up. Counting only energies below 5 eV, it stays there longest from 2.82 eV, and that stretch ends at 3.83 eV. A clear window, in which it stays under 1 just above the plasmon, is looked for only where the plasmon lies under 5 eV.", "At 633 nm, by axis, ε is −0.73 + 2.4i along b, 0.90 + 4.9i at 22° from c and 3.7 + 0.94i at 13° from a. Depending on the polarisation, the reflectance runs from 11 to 30%, a contrast of 19 points.", "Between 0.5 and 5 eV, a small sphere of it in water absorbs with its most prominent peak at 1.88 eV, where its cross-section for each volume is 25 μm² per μm³ and ε is −1.4 + 3.2i for the polarisation that absorbs most. The sphere's plasmon needs ε₁ near −3.5 and a small ε₂.", "From 1.01 eV to 1.20 eV the crystal is hyperbolic: ε₁ is negative for one polarisation and positive for another, and in both larger in size than ε₂. The loss matters least at 1.04 eV, where ε is −7.4 + 6.4i along b and 6.4 + 5.3i nearly perpendicular to the ab plane. Its lower end is set by the positive ε₁, and just beyond it ε is 5.2 + 5.3i nearly perpendicular to the ab plane. Its upper end is set by the negative ε₁, and just beyond it ε is −4.1 + 4.1i along b."]}, "run_times": {"this_property": ["r²SCAN single point with independent-particle optics (14 atoms, 216 k-points, 108-point k-mesh for the optics, 188 bands, k·p interpolation between the k-points): 85 s on 16 vCPUs (Intel Xeon)."]}}